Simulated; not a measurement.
{"formula": "ZnVO3", "space_group": "Cmcm", "property": "lattice thermal conductivity", "of": {"temperature_K": 600}, "method": {"name": "the phonons' Boltzmann equation with three-phonon, four-phonon and isotope scattering but none by spins, and wave-like tunnelling between branches, on forces from r²SCAN+U", "program": "The DFT code, phono3py 4.13 and FourPhonon 1.3, with our own scripts for the force constants", "known_error": "In our tests near 300 K, some in PBEsol, crystals that were too anharmonic for this method or had imaginary modes came out at 0.3 to 4 times the measured value."}, "notes": ["The crystal is taken as perfectly ordered, and any mixing of its elements on one kind of site, as in a solid solution, would usually lower the conductivity, and greatly if their masses differ widely.", "The forces are those of the ferromagnetic state that was calculated, at 0 K. Heat that the spins carry is left out, and so is their scattering of phonons. That scattering would lower the lattice's part, above all where the spins are disordered. In our test at 300 K, MnF₂, MnO and MnTe, and NiO and Fe₂O₃ with a U, came out at 0.7 to 1.4 times their measured conductivities, but Cr₂O₃ at 3.4 times.", "An element's sites are numbered in the order in which the structure lists them.", "Wavevectors q are in the reciprocal axes of the conventional cell. After ≡ comes the shortest equivalent one.", "The remaining notes are on the crystal's structure and ground state.", "r²SCAN+U can choose the wrong magnetic order, or give one to a crystal that really has none.", "A U can give moments to a compound with one d electron that really has none, as it does the metal SrVO₃, and VO₂, whose ions really pair."], "caution": "Some of these results are doubtful; see the notes after them.", "structure": {"cell": {"a": 5.266, "b": 10.141, "c": 5.217}, "sites": [["Zn", "4c", 0, 0.0775, 0.25], ["V", "4c", 0, 0.4281, 0.25], ["O", "4c", 0, 0.2653, 0.25], ["O", "8e", 0.2639, 0, 0]], "relaxed_in": "r²SCAN+U (U = 1 eV on V)", "starting_structure": "a guess, made by putting other elements into another crystal's structure, and relaxing or resizing it with learned potentials"}, "values": {"conductivity_W_per_m_K": null}, "ground_state": {"method": "r²SCAN+U", "program": "dft", "energy_above_hull_meV_per_atom": 5, "magnetic_order": "ferromagnetic", "kind_of_order_is_decided_in_this_method": false}, "notes_on_the_results": {"notes": ["The conductivity isn't settled, since at 600 K the calculated widths of its phonons are on average 8.8% of their frequencies, and we trust this perturbation theory only up to 8%. The fitted force constants give no imaginary phonon.", "The solution itself came to 3.21 W/(m K), as a mean over directions. That and the figures below may be far off, and count as no values. In our tests, crystals that were too anharmonic mostly came out at 0.4 to 0.9 times their measured conductivities, but CuI at 4 times. The force constants were fitted to the forces in 128 randomly displaced supercells, with Born charges found by perturbation theory with PBEsol+U, on the crystal as relaxed in that, with a U of 2.4 eV on V.", "By direction, the solution came to 3.12 W/(m K) along a, 2.46 along b and 4.05 along c.", "The heat capacity is 2.73 MJ/(m³ K). In displacements as large as classical thermal motion's, the cubic forces are 21% of the harmonic ones. The strongest bonds set that figure, which says little of a loosely held atom. Over all the modes, most of which carry little heat, the phonons' widths are on average 8.8% of their frequencies. Four-phonon collisions make 30% of the scattering of those that carry the heat.", "Half of the heat is carried by phonons below 61 cm⁻¹, and nine tenths below 487, in a spectrum that reaches 1053 and whose widest gap runs from 695 to 956. Half is carried by free paths of over 12 nm, in modes that hold 0.92% of the heat capacity. Half is carried by phonons that are faster than 3.8 km/s, and half by those that live longer than 3.1 ps. These medians follow whichever modes still carry the heat, so more scattering can raise them.", "By frequency, in steps of 100 cm⁻¹ from zero, the shares of the heat are 69, 8, 4, 5, 5 and 6%, with 3% above 600. By branch, counted from the lowest at each wavevector, the first 6 carry 17, 40, 14, 3, 3 and 1%, and the other 24 together 24%.", "These are the 8 modes with the largest shares of the heat on this mesh of 810 wavevectors, each with its number of equivalent wavevectors, its frequency, speed and lifetime, and their joint share: branch 2 at q = (1/9, 1/5, 1/9), ×8, 48 cm⁻¹, 4.2 km/s, 21 ps, 5.8%; branch 2 at q = (1/9, 0, 1/9), ×4, 45 cm⁻¹, 4.3 km/s, 26 ps, 4.3%; branch 2 at q = (0, 1/5, 1/9), ×4, 38 cm⁻¹, 3.9 km/s, 17 ps, 2.3%; branch 2 at q = (1/9, 1/5, 0), ×4, 37 cm⁻¹, 3.8 km/s, 17 ps, 2.2%; branch 3 at q = (1/9, 0, 0), ×2, 52 cm⁻¹, 7.1 km/s, 8.0 ps, 2.1%; branch 3 at q = (0, 0, 1/9), ×2, 54 cm⁻¹, 7.2 km/s, 7.2 ps, 2.0%; branch 2 at q = (1/9, 0, 0), ×2, 16 cm⁻¹, 2.2 km/s, 67 ps, 1.8%; branch 2 at q = (1/9, 2/5, 1/9), ×8, 54 cm⁻¹, 3.9 km/s, 8.2 ps, 1.7%. The modes nearest Γ also stand for the longer waves that the mesh misses, so their shares, and those of the lowest frequencies, depend on the mesh. The four-phonon rates are sampled at random, so the lifetime and share of a mode that is scattered mostly that way can be far off.", "It would be 48% higher without four-phonon scattering, the same with one isotope of each element, and 1% lower by relaxation times, which treat every collision as resisting the flow. Tunnelling between modes gives 18% of it, or 0.57 W/(m K), which is left out of the shares of the heat above. Our own correction for the longest sound waves, which phono3py's mesh samples poorly, gives 10% of the conductivity. In grains of 100 nm, whose walls scatter every phonon, it is 2.68 W/(m K), or 83% as much. Of the heat in those grains, tunnelling aside, half is carried below 71 cm⁻¹ and nine tenths below 516, and the lowest three branches carry 63%. With the bulk crystal's tunnelling, the conductivity within such a grain is 2.48 W/(m K) along a, 2.06 along b and 3.50 along c. Tunnelling isn't calculated again for the mean values without four-phonon scattering, with one isotope of each element and in grains, but is held at 0.57 W/(m K).", "By the fitted force constants, the lowest optical mode at Γ is 81 cm⁻¹, moving the atoms mostly along a, with 75% of its kinetic energy on O (56% on O1 and 19% on O2), 14% on Zn and 11% on V; and the lowest mode of the waves that double the cell, at the zone-boundary point q = (1, 0, 0) ≡ (0, 1, 0), is 47 cm⁻¹, moving the atoms mostly along c, with 49% of its kinetic energy on Zn, 28% on V and 23% on O (19% on O2).", "At 600 K its phonons are strongly damped. Heat then also shifts their frequencies, which is left out, and can change the value by a third or more.", "A separate calculation of its harmonic spectrum, by frozen waves, found no imaginary mode at its own wavevectors.", "The remaining notes are on the crystal's structure and ground state.", "The magnetic order is undecided, since the lowest states are too close to rank with confidence.", "The gap depends on the order: in r²SCAN+U and on the same k-points, another state, with opposed spins and no net moment, has a gap that is 0.19 eV wider."]}, "run_times": {"this_property": ["Drawing of randomly displaced supercells: 2 s on 4 vCPUs (AMD EPYC).", "r²SCAN+U single point, 128 runs (spin-polarised): from 11 s (50 atoms, 4 k-points) to 68 s (50 atoms, 9 k-points) on 16 vCPUs, summing to 39 min.", "r²SCAN+U single point, 4 runs (30 atoms, 9 k-points, spin-polarised): 27 to 30 s each on 4 vCPUs (AMD EPYC), summing to 1.9 min.", "PBEsol+U single point, 5 runs (10 atoms, spin-polarised): from 6 s (72 k-points) to 18 s (300 k-points) on 4 vCPUs (AMD EPYC), summing to 48 s.", "PBEsol+U search for the lowest filling of the orbitals, 2 runs (10 atoms, 3×3×3 k-mesh, spin-polarised, light settings): 4 to 5 s each on 4 vCPUs (AMD EPYC).", "PBEsol+U relaxation (10 atoms, 72 k-points, spin-polarised, 5 steps): 11 s on 4 vCPUs (AMD EPYC).", "PBEsol+U single point with band energies (10 atoms, 300 k-points, bands at 91 k-points, spin-polarised): 11 s on 16 vCPUs (AMD EPYC).", "PBEsol+U single point with band energies, 2 runs (10 atoms, 300 k-points, spin-polarised): 16 s (bands at 7 k-points) and 19 s (bands at 42 k-points) on 4 vCPUs (AMD EPYC).", "PBEsol+U DFPT permittivity and Born charges with their ground state (10 atoms, 5×5×5 k-mesh, 6×6×6 k-mesh for the field's response in a reduced basis, 800-point k-mesh for the sum of the electric susceptibility, spin-polarised): 2.2 min on 16 vCPUs (AMD EPYC).", "phono3py and FourPhonon, phonon Boltzmann transport with three-phonon scattering and randomly sampled four-phonon processes, after a fit of force constants to given forces (10 atoms, 810 three-phonon q-points): 2.7 min on 16 vCPUs (AMD EPYC).", "Together these used 12 vCPU-hours."]}}